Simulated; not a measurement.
{"formula": "ScRuAuZn", "space_group": "Pmmm", "property": "Mössbauer parameters", "of": {"nucleus": "99Ru"}, "method": {"name": "r²SCAN", "program": "dft", "known_error": "In our tests its isomer shifts missed 11 measured ones by 0.06 mm/s on average, of a range of 1.9."}, "notes": ["The parameters are for atoms at rest. Velocities are for the γ ray of 89.4 keV. The coupling is eQVzz, for the excited level's tabulated quadrupole moment Q of +231 mb (Stone, IAEA, INDC(NDS)-0833, 2021).", "The isomer shift is against Ru metal, from the density at the nucleus by a straight line that is fitted to the measured shifts of 11 sites. Four of those are complex ions, which we calculated in salts of our own choice. We haven't compared this nucleus's calculated couplings with measured ones.", "Spin–orbit coupling is left out, which can move the gradients at and beside Au. In our tests it moved some heavy elements' by next to nothing, and Bi's in Bi₂Se₃ by over half."], "structure": {"cell": {"a": 3.55, "b": 4.085, "c": 4.329}, "sites": [["Sc", "1a", 0, 0, 0], ["Ru", "1f", 0.5, 0.5, 0], ["Au", "1d", 0.5, 0, 0.5], ["Zn", "1g", 0, 0.5, 0.5]], "relaxed_in": "r²SCAN", "starting_structure": "a calculated one from the Alexandria database"}, "values": {"sites": {"Ru": {"isomer_shift_mm_per_s": -0.51, "quadrupole_coupling_mm_per_s": -0.6, "Vzz_1e21_V_per_m2": -7.74, "asymmetry": 0.06, "Vzz_axis": "along c"}}}, "ground_state": {"method": "r²SCAN", "program": "dft", "energy_above_hull_meV_per_atom": 39, "magnetic_order": "none"}, "notes_on_the_results": {"notes": ["By Löwdin's projections, Ru's d orbitals hold 7.77 electrons, and dxy + dx²−y² − (dxz + dyz)/2 − dz² is −0.04, with z along the axis of Vzz. These counts move charge from anions to cations, so they compare only between sites with like neighbours, and to about 0.03 electron. A positive imbalance makes Vzz more positive, but uneven p orbitals, which aren't counted, often outweigh it."]}, "run_times": {"this_property": ["r²SCAN single point with electric field gradients, 2 runs (4 atoms): 16 s (6,188 k-points) and 31 s (15,884 k-points) on 16 vCPUs (AMD EPYC).", "r²SCAN single point (4 atoms, 3,328 k-points): 33 s on 4 vCPUs (AMD EPYC).", "Together these used 15 vCPU-minutes."]}}